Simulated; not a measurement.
{"formula": "SrGeN2", "space_group": "Pbca", "property": "orbital make-up of the electronic states", "method": {"name": "r²SCAN, with Löwdin's projections of the states", "program": "our DFT code", "known_error": "In our tests on 61 crystals, our DFT code and VASP agreed within 0.05 eV on a centre and 1 point on a share nine times in ten, but another choice of orbitals often changes a share by 10 to 60% of itself, and typically moves a centre by 0.1 eV, or by 0.3 for an early metal's d and 0.7 for a metal's p."}, "notes": ["Our DFT code projects the states on free atoms' orbitals, made orthogonal by Löwdin's method, and our own script averages over energy, so counts and shares are approximate.", "A shell's centre is the mean energy of the middle 80% of its filled states, over all its element's atoms, and its marks are the means around their 10% and 90% points. Its count includes its share of the bonds, so a formally empty shell has one too.", "What a shell has below the lowest energy that is counted, as in the 2s bands of N, O and F, is left out, so its count can be short.", "Energies are from the valence-band top, and states are counted down to −12 eV, or −17 for Ge 4s. A shell may have gaps between its marks, so its centre is a mean and needn't be a level. Weight in a distant band can pull a mark far out, and the centre too.", "The shares of the highest filled and the lowest empty state are means over any states that are degenerate with them. Those within 0.3 eV can differ, since a flatter band nearby can outweigh that state.", "The empty d shell of Sr is projected on for the shares, and not for the counts.", "The d shell of Sr is wide enough to take in part of the neighbours' states, so its weight in the filled states can be too high.", "The remaining notes are on the crystal's structure and ground state.", "The gap in r²SCAN is typically 20 to 30% too narrow, by our tests."], "caution": "Some of these results are doubtful; see the notes after them.", "values": {"filled_shells": {"Ge 4s": {"electrons_per_atom": 0.9, "centre_eV": -9.97, "lower_mark_eV": -15.3, "upper_mark_eV": -4.8}, "Ge 4p": {"electrons_per_atom": 1.3, "centre_eV": -3.84, "lower_mark_eV": -6.2, "upper_mark_eV": -1.7}, "N 2p": {"electrons_per_atom": 4.5, "centre_eV": -2.03, "lower_mark_eV": -5.6, "upper_mark_eV": -0.4}}, "shares_within_0.3_eV_of_the_valence_band_top_percent": {"N 2p": 91, "Sr 4d": 5, "Ge 4p": 1, "the rest": 4}, "shares_within_0.3_eV_of_the_conduction_band_bottom_percent": {"N 2p": 12, "Ge 4s": 7, "Sr 4d": 6, "Ge 4p": 1, "the rest": 75}, "shares_of_the_highest_filled_state_percent": {"N 2p": 94, "Sr 4d": 3, "the rest": 3}, "shares_of_the_lowest_empty_state_percent": {"N 2p": 9, "Ge 4s": 7, "Sr 4d": 4, "the rest": 80}}, "structure": {"cell": {"a": 5.371, "b": 10.733, "c": 16.038}, "sites": [["Sr", "8c", 0.1563, 0.2278, 0.1863], ["Sr", "8c", 0.2474, 0.5159, 0.5651], ["Ge", "8c", 0.1853, 0.2325, 0.437], ["Ge", "8c", 0.2383, 0.5144, 0.8118], ["N", "8c", 0.0928, 0.5246, 0.2136], ["N", "8c", 0.1506, 0.7171, 0.0341], ["N", "8c", 0.184, 0.5743, 0.409], ["N", "8c", 0.1978, 0.181, 0.836]], "relaxed_in": "r²SCAN", "starting_structure": "a calculated one from the Materials Project"}, "ground_state": {"method": "r²SCAN", "program": "our DFT code", "energy_above_hull_meV_per_atom": 33, "magnetic_order": "none"}, "notes_on_the_results": {"notes": ["The rest of the states lies in shells that aren't named, such as most elements' outer s, or in no orbital, as between the atoms. At the conduction-band bottom it is so large that the named shells are a poor description. Most metals' empty p shells aren't projected on, so their neighbours' counts and shares take in part of that weight.", "The remaining notes are on the crystal's structure and ground state.", "The crystal lies 33 meV per atom above another structure of this formula, one from Alexandria in space group C2/c."]}, "run_times": {"this_property": ["Our DFT code, r²SCAN single point with density of states, 2 runs (64 atoms, 45 k-points, 264-point k-mesh for the density of states): 9.2 to 14 min each on 16 vCPUs (Intel Xeon).", "Of these, the runs added for the analysis of the shells (methods run: r²SCAN) used 3.8 vCPU-hours.", "Of these, the runs added for the analysis of the band edges (methods run: r²SCAN) used 2.4 vCPU-hours.", "A calculation may also rest on runs that weren't added for it."]}}